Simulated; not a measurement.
{"material": "amorphous Al₅₅Hf₄₅ oxide", "family": "amorphous high-κ oxides", "design": {"base": "Al", "second": "Hf", "second_percent": 45, "third": null, "third_percent": 0, "fourth": null, "fourth_percent": 0, "nitrogen": 0}, "nominal_atomic_percent": {"Al": 20.18, "Hf": 16.51, "O": 63.3}, "method": "One cell of this glass, which learned potentials quenched from the melt and DFT then relaxed. One cell's values scatter about the glass's. Springs kept the hot anions from pairing. So fast a quench leaves more disorder than a real glass has, and the composition may really crystallise or unmix. VASP then calculated the cells in r²SCAN+rVV10 at one k-point, without spin. A cell counts as relaxed if no force is over 0.15 eV/Å. A learned potential proposes how the ions follow a strain or a field, and directions in which it slides are pinned. That can leave one cell's modulus a fifth too high. The moduli are Voigt's averages, an upper bound. Neighbours are counted within 1.32 times the cation's usual distance to its three nearest anions, and their means are over the cations. The mean bond length averages each kind of bond's median. The formation energy is from the elements' crystals and molecules, whose runs had their own cutoff and k-meshes, with no correction. The electrons' responses are plain r²SCAN's. The spectrum is of independent electrons on a finer mesh, with the empty bands raised by HSE06's shift. Tauc's line is fitted where α is 30,000 to 200,000 per cm, and no gap is given where it ends well below the cells' lowest transitions. The index is at 633 nm, from ε∞ in a finite field, with that spectrum's dispersion.", "check_against_measurements": {"summary": "Against measurements on dense films and bulk glasses of oxides and oxynitrides, this method's mean error, and its root-mean-square error in a change, were: density 1% low and 5% (45 cases); Young's modulus 18% low and 21% (29 cases); index 1% high and 3% (34 cases); dielectric constant κ 3% low and 37% (76 cases); Tauc gap 13% low and 23% (31 cases, and 1 with no value). Over amorphous materials of all sorts, they were 1% high and 2% for 50 bond lengths, and 1% high and 13% for 53 coordination numbers. No formation energy or thermal conductivity was compared.", "properties": {"density": {"bar": "met", "least_change_taken_as_resolved": "12%"}, "Young's modulus": {"bar": "missed, with an error in a change of 21% (23% among films), against a bar of 11% and 64% for predicting no change", "least_change_taken_as_resolved": "26%"}, "refractive index": {"bar": "missed, with an error in a change of 4.1% among films, against a bar of 3.5% and 19% for predicting no change", "least_change_taken_as_resolved": "7%"}, "dielectric constant κ": {"bar": "missed, with an error in a change of 37% (45% among films), against a bar of 15% and 90% for predicting no change", "least_change_taken_as_resolved": "57%"}, "Tauc gap": {"bar": "missed, with an error in a change of 23%, against a bar of 9% and 39% for predicting no change", "least_change_taken_as_resolved": "26%"}, "mean bond length": {"bar": "missed, with an error in a change of 2.7% among films, against a bar of 2% and 22% for predicting no change", "least_change_taken_as_resolved": "4%"}, "mean coordination number": {"bar": "missed, with an error in a change of 13% (15% among films), against a bar of 10% and 69% for predicting no change", "least_change_taken_as_resolved": "17%"}}}, "atoms_in_the_cell": {"Al": 20, "Hf": 16, "O": 62}, "density_g_per_cm3": 6.425, "youngs_modulus_gpa": 154.954, "mean_coordination": 5.361, "mean_bond_length_angstrom": 1.964, "formation_energy_ev_per_atom": -3.448, "static_dielectric_constant": 13.248, "refractive_index": 1.886, "tauc_gap_ev": 5.789, "bulk_modulus_gpa": 129.115, "shear_modulus_gpa": 59.599, "electronic_dielectric_constant": 3.475, "hse06_gap_between_levels_at_gamma_ev": 5.429, "failures": [], "structure_from_the_learned_potential": {"cubic_cell_side_angstrom": 10.45, "positions_angstrom": {"Al": [[3.382, 2.272, 1.843], [8.826, 4.085, 3.562], [8.605, 0.531, 7.031], [1.0, 0.435, 0.751], [7.087, 8.738, 4.079], [1.062, 6.117, 3.814], [7.924, 8.093, 7.16], [2.875, 3.834, 4.595], [4.923, 5.552, 1.116], [9.301, 6.572, 5.557], [5.513, 3.341, 3.601], [9.233, 9.296, 9.579], [3.059, 7.8, 1.979], [5.867, 0.378, 2.14], [5.459, 6.574, 3.816], [4.304, 9.667, 4.411], [3.47, 1.1, 9.321], [4.893, 8.343, 6.699], [1.746, 10.391, 3.355], [10.037, 8.822, 3.111]], "Hf": [[0.753, 3.33, 1.95], [6.975, 4.267, 6.104], [3.414, 1.364, 6.321], [7.439, 3.218, 1.168], [2.265, 4.054, 9.572], [2.072, 6.186, 6.892], [9.633, 5.206, 8.57], [5.793, 8.989, 9.859], [6.075, 2.147, 8.495], [7.889, 6.851, 1.221], [8.632, 1.045, 3.707], [9.738, 2.087, 9.211], [0.018, 3.205, 6.292], [4.788, 6.047, 8.587], [0.674, 6.882, 0.521], [2.2, 8.899, 8.93]], "O": [[2.536, 7.776, 0.282], [5.985, 6.63, 0.076], [6.396, 2.487, 6.573], [8.842, 6.64, 7.358], [2.564, 0.306, 7.894], [5.253, 8.016, 4.879], [7.986, 7.95, 5.426], [4.036, 2.328, 8.064], [8.405, 5.209, 4.893], [8.707, 3.838, 7.284], [0.817, 2.265, 0.147], [0.842, 9.514, 1.936], [8.832, 3.623, 10.04], [8.859, 9.401, 7.823], [4.341, 6.616, 2.409], [5.907, 10.095, 3.732], [10.114, 1.421, 7.242], [6.219, 5.073, 7.724], [7.253, 2.987, 3.76], [2.461, 0.007, 10.322], [4.167, 8.218, 8.838], [5.657, 5.015, 4.577], [9.554, 2.677, 4.681], [0.062, 0.015, 4.016], [7.355, 1.224, 1.773], [2.675, 3.624, 2.816], [3.133, 9.077, 3.164], [4.315, 2.884, 4.894], [10.441, 7.412, 4.419], [6.318, 8.173, 7.765], [0.245, 5.36, 6.303], [9.352, 2.662, 2.242], [6.244, 3.257, 10.056], [5.206, 0.414, 9.275], [0.319, 8.46, 9.652], [7.767, 8.657, 10.317], [4.853, 1.772, 2.528], [5.236, 9.523, 1.165], [2.903, 0.471, 4.599], [3.357, 2.518, 0.096], [1.952, 2.855, 5.779], [1.841, 1.361, 2.189], [3.202, 4.841, 7.933], [9.643, 7.538, 1.85], [4.095, 6.788, 6.809], [1.12, 4.799, 0.652], [7.89, 1.219, 8.54], [7.978, 0.406, 5.451], [4.546, 10.01, 6.213], [1.781, 8.075, 7.166], [9.865, 0.328, 10.27], [0.614, 3.532, 8.379], [6.861, 7.303, 2.971], [2.412, 5.54, 4.856], [0.124, 4.707, 3.343], [5.585, 4.185, 1.977], [3.82, 5.24, 10.268], [1.665, 6.805, 2.37], [9.188, 6.268, 10.177], [8.133, 4.979, 2.014], [1.108, 5.977, 8.888], [8.389, 9.494, 3.126]]}}, "structure_relaxed_by_dft": {"cubic_cell_side_angstrom": 10.428, "positions_angstrom": {"Al": [[3.351, 2.257, 1.909], [8.833, 4.086, 3.559], [8.563, 0.51, 7.045], [0.976, 0.406, 0.803], [7.074, 8.713, 4.071], [1.054, 6.117, 3.747], [7.89, 8.02, 7.155], [2.836, 3.863, 4.577], [4.897, 5.579, 1.074], [9.268, 6.518, 5.548], [5.501, 3.391, 3.537], [9.206, 9.225, 9.58], [3.046, 7.847, 1.953], [5.857, 0.396, 2.138], [5.434, 6.582, 3.799], [4.329, 9.662, 4.442], [3.428, 1.098, 9.352], [4.864, 8.349, 6.74], [1.769, 10.391, 3.452], [10.035, 8.783, 3.121]], "Hf": [[0.753, 3.331, 1.898], [6.945, 4.063, 5.999], [3.738, 1.503, 6.302], [7.447, 3.241, 1.157], [2.378, 3.992, 9.453], [2.035, 6.197, 6.842], [9.611, 5.136, 8.529], [5.75, 8.939, 9.863], [6.008, 2.186, 8.556], [7.892, 6.844, 1.206], [8.636, 1.046, 3.713], [9.716, 2.033, 9.211], [0.093, 3.109, 6.304], [4.828, 6.02, 8.47], [0.711, 6.831, 0.456], [2.195, 8.943, 8.835]], "O": [[2.56, 7.773, 0.235], [5.95, 6.673, 0.043], [5.966, 2.326, 6.561], [8.844, 6.599, 7.343], [2.679, 0.321, 7.867], [5.252, 8.018, 4.874], [7.977, 7.937, 5.422], [3.882, 2.463, 8.219], [8.348, 5.176, 4.891], [8.637, 3.727, 7.219], [0.779, 2.183, 0.181], [0.867, 9.485, 1.991], [8.832, 3.597, 10.023], [8.745, 9.365, 7.849], [4.325, 6.64, 2.379], [5.923, 10.092, 3.723], [10.1, 1.345, 7.264], [6.174, 4.903, 7.617], [7.22, 2.993, 3.87], [2.417, 0.001, 10.315], [4.151, 8.286, 8.718], [5.66, 5.03, 4.562], [9.584, 2.683, 4.665], [0.071, 0.005, 4.071], [7.337, 1.252, 1.77], [2.638, 3.644, 2.81], [3.127, 9.075, 3.215], [4.303, 2.956, 4.795], [10.404, 7.369, 4.407], [6.289, 7.976, 7.784], [0.22, 5.264, 6.298], [9.308, 2.675, 2.255], [6.234, 3.373, 10.044], [5.192, 0.453, 9.299], [0.321, 8.419, 9.592], [7.725, 8.645, 10.325], [4.868, 1.807, 2.527], [5.189, 9.512, 1.181], [2.983, 0.522, 4.67], [3.325, 2.498, 0.184], [2.03, 2.866, 5.815], [1.824, 1.356, 2.251], [3.205, 4.863, 7.826], [9.643, 7.524, 1.812], [4.065, 6.79, 6.751], [1.176, 4.751, 0.576], [7.826, 1.277, 8.507], [7.94, 0.487, 5.465], [4.673, 10.025, 6.231], [1.74, 8.09, 7.091], [9.81, 0.278, 10.281], [0.604, 3.475, 8.381], [6.849, 7.294, 2.949], [2.372, 5.56, 4.815], [0.112, 4.722, 3.278], [5.592, 4.236, 1.956], [3.854, 5.221, 10.165], [1.672, 6.808, 2.318], [9.162, 6.227, 10.129], [8.122, 4.969, 2.02], [1.099, 5.941, 8.814], [8.391, 9.472, 3.134]]}}, "run_times": ["melt and quench on the learned potential PET-MAD-S 1.6 (with VASP's single points, to correct its pressure), 6 runs (98 to 101 atoms): 3,784 to 8,067 s each on 4 vCPUs (AMD EPYC, Intel Xeon).", "r²SCAN+rVV10 relaxation in VASP, 6 runs (98 to 101 atoms): 325 to 1,130 s each on 16 vCPUs (AMD EPYC, Intel Xeon).", "r²SCAN response to a field in VASP, 4 runs (98 to 101 atoms): 1,014 to 2,770 s each on 16 vCPUs (AMD EPYC, Intel Xeon).", "r²SCAN+rVV10 force constants in VASP, 4 runs (98 to 101 atoms): 543 to 718 s each on 16 vCPUs (AMD EPYC, Intel Xeon).", "r²SCAN+rVV10 elastic constants in VASP, 6 runs (98 to 101 atoms): 712 to 1,815 s each on 16 vCPUs (AMD EPYC, Intel Xeon).", "HSE06 levels in VASP, 4 runs (98 to 101 atoms): 159 to 242 s each on 16 vCPUs (AMD EPYC).", "r²SCAN optical spectrum in VASP, 4 runs (98 to 101 atoms): 564 to 756 s each on 16 vCPUs (AMD EPYC)."]}